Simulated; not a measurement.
{"formula": "ScZr3Mn8", "space_group": "Cm", "property": "magnetic moments under pressure", "method": {"name": "r²SCAN, from cells of slightly less and more volume with the shape and atoms relaxed, at 0 K", "program": "dft", "known_error": "In our tests of r²SCAN on three strongly magnetic metals, the net moment's fall with pressure was within 12% of the measured one in two of them, but three times too small in YFe₂, and in 29 crystals whose d ln m/d ln V was 1 or more, another meta-GGA found no magnetic order in half, and typically differed by a factor of two in the rest."}, "notes": ["r²SCAN can give V, Cr or Mn moments that are too large, or that the real metal lacks, and may then make it far too soft. In one test, on ten metals in which a third or more of the atoms were of those elements and had at least 1 μB, three bulk moduli were 24 to 43% below the measured ones, and the rest within 18%.", "The remaining notes are on the crystal's structure and ground state.", "r²SCAN can give a metal moments that are too large, or that the real one lacks, and can choose the wrong order.", "r²SCAN's large moments on Mn made several metals' volumes over 5% too large in our tests."], "values": {"log_moment_slope_with_log_volume": 1.26, "hydrostatic_bulk_modulus_GPa": 73.5}, "structure": {"cell": {"a": 8.902, "b": 5.274, "c": 9.048, "beta": 109.49}, "sites": [["Sc", "2a", 0, 0, 0], ["Zr", "2a", 0.1223, 0, 0.3789], ["Zr", "2a", 0.4944, 0, 0.4992], ["Zr", "2a", 0.6175, 0, 0.8752], ["Mn", "2a", 0.0431, 0, 0.6897], ["Mn", "2a", 0.3087, 0, 0.9386], ["Mn", "2a", 0.5754, 0, 0.1869], ["Mn", "2a", 0.8075, 0, 0.4375], ["Mn", "4b", 0.2946, 0.2498, 0.6902], ["Mn", "4b", 0.3253, 0.2509, 0.1857]], "relaxed_in": "r²SCAN", "starting_structure": "a calculated one from the Alexandria database"}, "ground_state": {"method": "r²SCAN", "program": "dft", "energy_above_hull_meV_per_atom": 27, "magnetic_order": "ferrimagnetic"}, "notes_on_the_results": {"notes": ["With 2% less and more volume (steps of 0.02 in ln V), and the shape and atoms relaxed, in the same magnetic order, the pressure changes by +1.51 and −1.43 GPa, which is a bulk modulus of 73.5 GPa. Each 1% of volume changes a by 0.37%, b by 0.30% and c by 0.34%, and the angles too.", "The integral of the spin density's size, which is 2.58 μB per atom, changes by −2.58% when squeezed and by +2.44% when stretched, so d ln m/d ln V is 1.26. The net moment changes by −0.079 and +0.052 μB per formula unit.", "The remaining notes are on the crystal's structure and ground state.", "The crystal's relaxation began in space group R3m with 12 atoms in the primitive cell, and didn't keep that symmetry."]}, "run_times": {"this_property": ["r²SCAN relaxation in a fixed cell, 9 runs (12 atoms, 500 k-points, spin-polarised): from 56 s (1 step) to 3.7 min (5 steps) on 16 vCPUs, summing to 22 min."]}}